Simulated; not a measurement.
{"formula": "Sc4Ge2C", "space_group": "I4/mmm", "property": "relaxed structure and formation energy", "method": {"name": "r²SCAN", "program": "dft", "known_error": "On alloys and other crystals with few anions or none in our tests, it missed measured formation enthalpies by 0.05 eV per atom and volumes by 1.5% on average. Its competing phases and elements may have used one too. Put on one zero, their energies agreed within 0.13 meV per atom in nine of ten, but about one magnetic run in fifty ended in another state."}, "notes": ["A learned potential took the relaxation's first steps, and DFT finished it. No distortion of lower symmetry was looked for, except any that an order of spins or orbitals brings, so the crystal may be unstable against one.", "The hull is built from a list of measured and predicted phases of these elements, in the same method. Most of those were relaxed by a learned potential and then loosely by DFT, which in a few left the potential's cell as it was.", "In our tests the cohesive energies of 22 transition metals missed by 0.4 eV per atom on average, and a compound carries its elements' errors in proportion.", "The states at the Fermi level are averaged over about 0.1 eV.", "A label such as Sc1 counts that element's sites, in the structure's order.", "Our list of phases has no other structure of this formula, so none was compared."], "structure": {"cell": {"a": 4.329, "c": 14.18}, "sites": [["Sc", "4c", 0, 0.5, 0], ["Sc", "4e", 0, 0, 0.1638], ["Ge", "4e", 0, 0, 0.3605], ["C", "2a", 0, 0, 0]], "relaxed_in": "r²SCAN", "before_relaxation": {"source": "a calculated one from the Open Quantum Materials Database", "space_group": "I4/mmm", "cell": {"a": 4.341, "c": 14.234}, "sites": [["Sc", "4c", 0, 0.5, 0], ["Sc", "4e", 0, 0, 0.1633], ["Ge", "4e", 0, 0, 0.3606], ["C", "2a", 0, 0, 0]]}}, "values": {"formation_energy_eV_per_atom": -0.89, "energy_above_hull_meV_per_atom": 0, "cohesive_energy_eV_per_atom": 5.39, "band_gap_eV": 0.0, "states_at_fermi_level_per_eV_per_atom": 0.08, "unenhanced_sommerfeld_coefficient_mJ_per_K2_per_mol_of_atoms": 0.19, "density_g_per_cm3": 4.21, "volume_Å3_per_atom": 18.98, "magnetic_order": "none", "dimensions_of_bonding": 3, "is_polar": false, "nearest_neighbours_Å": {"Sc–C": 2.16, "Sc–Ge": 2.79}, "neighbours": {"Sc1": "2 C at 2.16 Å (180° apart), 4 Ge at 2.93 Å and 8 Sc (4 at 3.06 and 4 at 3.17 Å)", "Sc2": "1 C at 2.32 Å, 5 Ge (1 at 2.79 and 4 at 3.08 Å) and 4 Sc at 3.17 Å", "Ge": "9 Sc (1 at 2.79, 4 at 2.93 and 4 at 3.08 Å)", "C": "6 Sc (4 at 2.16 and 2 at 2.32 Å) [CSc₆ octahedron]"}, "shortest_distances_of_other_pairs_Å": {"Ge–Ge": 3.96}, "lowest_mixture_of_other_formulas": [{"formula": "Sc10Ge6C", "space_group": "P-31m", "share_of_atoms": 0.714, "formation_energy_eV_per_atom": -0.94, "structure_is_by_analogy": true}, {"formula": "Sc3GeC", "space_group": "Pm-3m", "share_of_atoms": 0.168, "formation_energy_eV_per_atom": -0.851, "structure_is_by_analogy": true}, {"formula": "Sc3C4", "space_group": "P4/mnc", "share_of_atoms": 0.118, "formation_energy_eV_per_atom": -0.554, "structure_is_from": "the Materials Project"}], "energy_above_that_mixture_meV_per_atom": -10}, "notes_on_the_results": {"notes": ["The formation energy is relative to hcp Sc (ferromagnetic in r²SCAN, unlike the real metal; the moments lower it by about 40 meV per atom), diamond Ge and graphite.", "The relaxed crystal is itself among the listed phases, one from OQMD.", "No lower state came from starting with parallel spins.", "It has no gap, as the valence and conduction bands overlap, by at least 0.33 eV."]}, "run_times": {"relaxation_and_ground_state": ["The learned potential PET-MAD, first guess at the structure, which DFT may not use (7 atoms): 10 s on 4 vCPUs (Intel Xeon).", "r²SCAN single point, 5 runs (7 atoms): from 7 s (243 k-points, light settings) to 13 s (800 k-points) on 4 vCPUs (AMD EPYC), summing to 50 s.", "r²SCAN relaxation (7 atoms, 288 k-points, 5 steps): 16 s on 4 vCPUs (AMD EPYC).", "r²SCAN single point with band energies, 3 runs (7 atoms, 400 k-points): from 10 s (bands at 15 k-points) to 30 s (bands at 172 k-points) on 4 vCPUs (AMD EPYC), summing to 51 s.", "r²SCAN single point with band energies (7 atoms, 400 k-points, bands at 546 k-points): 11 s on 16 vCPUs (AMD EPYC).", "Together these used 11 vCPU-minutes."]}}